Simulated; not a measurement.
{"formula": "SrAgTeI", "space_group": "R-3m", "property": "Bader charges", "method": {"name": "r²SCAN+rVV10, with Bader's analysis of the density", "program": "our DFT code", "known_error": "In our tests on over 100 crystals, our DFT code's and VASP's mean charges of an element differed by 0.01 e in the median, and by about 0.3 e at most, in perchlorates, where our DFT code's match a calculation with all the electrons."}, "notes": ["A Bader charge is not an oxidation state: in a salt it's usually smaller, and in an alloy it also counts how the atoms share the space.", "Our own script averages the atoms' charges, and gives any maximum of the density on a bond between two like atoms of a non-metal or metalloid to those atoms.", "The values leave out spin–orbit coupling.", "The remaining notes are on the crystal's structure and ground state.", "r²SCAN+rVV10 puts Cu's and Ag's filled d levels too high, so such a compound's gap is typically 0.6 to 1.1 eV too narrow, and can close.", "With spin–orbit coupling a gap in r²SCAN+rVV10 is usually too narrow, so it needn't be nearer the real one than the gap without."], "structure": {"cell": {"a": 4.681, "c": 44.051}, "sites": [["Ag", "6c", 0, 0, 0.188], ["Sr", "6c", 0, 0, 0.4131], ["Te", "6c", 0, 0, 0.1229], ["I", "6c", 0, 0, 0.2952]], "relaxed_in": "r²SCAN+rVV10", "starting_structure": "a calculated one from the Alexandria database"}, "values": {"mean_charges_e": {"Ag": 0.17, "Sr": 1.5, "Te": -0.9, "I": -0.77}, "mean_basin_volumes_Å3": {"Ag": 23.4, "Sr": 20.1, "Te": 39.4, "I": 55.3}}, "ground_state": {"method": "r²SCAN+rVV10", "program": "our DFT code", "energy_above_hull_meV_per_atom": 21, "magnetic_order": "none"}, "run_times": {"this_property": ["Our DFT code, r²SCAN+rVV10 single point with Bader charges (8 atoms, 128 k-points): 23 s on 4 vCPUs (Intel Xeon)."]}}